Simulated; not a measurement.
{"formula": "CrMnCoGa", "space_group": "F-43m", "property": "magnetocrystalline anisotropy and orbital moments", "method": {"name": "r²SCAN with spin–orbit coupling, by second variation with a local stand-in for r²SCAN's exchange–correlation kernel in the spins' response", "program": "dft", "known_error": "We haven't tested its orbital moments against measurements."}, "notes": ["In the calculated order, spins are opposed in all of the Cr–Mn pairs at 2.56 Å and in all of the Co–Cr pairs at 2.95 Å. The real crystal's pattern can be another.", "Orbital moments are means over a site's atoms, within atomic spheres, in second variation, and positive where parallel to the atom's spin.", "The finest k-mesh has 729 points, with 42 empty bands and a smearing of 0.1 eV.", "The remaining notes are on the crystal's structure and ground state.", "r²SCAN can give a metal moments that are too large, or that the real one lacks, and can choose the wrong order."], "values": {"anisotropy_constant_MJ_per_m3": null, "spin_magnetisation_T": 0.25, "orbital_moments_μB": {"spins along a": {"Cr": -0.009, "Mn": 0.008, "Co": 0.036}}}, "structure": {"cell": {"a": 5.902}, "sites": [["Cr", "4a", 0, 0, 0], ["Mn", "4c", 0.25, 0.25, 0.25], ["Co", "4b", 0.5, 0.5, 0.5], ["Ga", "4d", 0.75, 0.75, 0.75]], "relaxed_in": "r²SCAN", "starting_structure": "a calculated one from the Alexandria database"}, "ground_state": {"method": "r²SCAN", "program": "dft", "energy_above_hull_meV_per_atom": 0, "magnetic_order": "ferrimagnetic"}, "notes_on_the_results": {"notes": ["Spin–orbit coupling is added to the collinear state by second variation. In r²SCAN the spin moments within atomic spheres are Cr −3.07, Mn 3.40, Co 1.14 μB.", "The crystal and its order are cubic, so to second order in the coupling no direction is favoured. The fourth-order constant that is left isn't calculated. In a metal it is usually some hundredths of a MJ/m³, but can be much more where an atom has a large orbital moment."]}, "run_times": {"this_property": ["r²SCAN single point with force-theorem magnetic anisotropy (4 atoms, 9×9×9 k-mesh, spin-polarised): 27 s on 4 vCPUs (AMD EPYC)."]}}